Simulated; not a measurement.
{"formula": "MoC", "space_group": "P-6m2", "property": "core-level binding energy in X-ray photoemission", "of": {"line": "C 1s"}, "method": {"name": "HSE06 without the valence electrons' spin–orbit coupling, with a core electron lifted to the Fermi level on one atom in a supercell of 54 atoms, and the valence electrons relaxed (ΔSCF)", "program": "dft", "known_error": "In our tests without moments, this calculation in HSE06 missed 25 measured lines of B to Ti by 0.45 eV on average, mostly on the low side."}, "notes": ["The energies are the calculation's own, with no measured line to set their scale. In the supercell, the DFT code's search for a lower state of the electrons was off. Satellites, vibrations and surfaces are left out."], "structure": {"cell": {"a": 2.911, "c": 2.817}, "sites": [["Mo", "1a", 0, 0, 0], ["C", "1d", "1/3", "2/3", 0.5]], "relaxed_in": "r²SCAN", "starting_structure": "a calculated one from the Materials Project"}, "values": {"binding_energy_from_the_fermi_level_eV": 281.9, "counted_from": "the Fermi level"}, "ground_state": {"method": "r²SCAN", "program": "dft", "energy_above_hull_meV_per_atom": 0, "magnetic_order": "none"}, "notes_on_the_results": {"notes": ["The same calculation in plain r²SCAN gives 282.28 eV. Part of that difference is the core's own, and alike in all of the element's crystals."]}, "run_times": {"this_property": ["HSE06 single point (2 atoms, 12×12×12 k-mesh): 15 s on 16 vCPUs (AMD EPYC).", "HSE06 ΔSCF core-level binding energy from a ground state and a spin-polarised core-hole run (54 atoms, 4×4×4 k-mesh): 14 min on 32 vCPUs (AMD EPYC).", "r²SCAN single point (2 atoms, 12×12×12 k-mesh): 5 s on 4 vCPUs (AMD EPYC).", "r²SCAN ΔSCF core-level binding energy from a ground state and a spin-polarised core-hole run (54 atoms, 4×4×4 k-mesh): 74 s on 16 vCPUs (AMD EPYC).", "Together these used 7.6 vCPU-hours."]}}